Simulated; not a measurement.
{"formula": "Cs2Rb3H5", "space_group": "C2/m", "property": "spin–orbit splittings at the band edges", "method": {"name": "r²SCAN with spin–orbit coupling", "program": "dft", "known_error": "In our tests on 11 semiconductors with no atom heavier than tellurium, r²SCAN's split-off energies were typically 5% under the measured ones (in Carrier and Wei, arXiv:cond-mat/0403409), while its gaps are usually too narrow, and its spin splittings have had only one test against measurement (Sakano et al., arXiv:1205.3005)."}, "notes": ["The bands, and so the gap, were made self-consistent with spin–orbit coupling, with no atom moved.", "The crystal has an inversion, which with time reversal keeps every level twofold, so no band's spins are split.", "Coordinates of k are in the reciprocal axes of the conventional cell.", "The remaining notes are on the crystal's structure and ground state.", "The gap in r²SCAN+rVV10 is typically 20 to 30% too narrow, by our tests."], "structure": {"cell": {"a": 15.193, "b": 4.232, "c": 10.94, "beta": 125.78}, "sites": [["Cs", "4i", 0.1761, 0, 0.7713], ["Rb", "2a", 0, 0, 0], ["Rb", "4i", 0.3877, 0, 0.6233], ["H", "2d", 0, 0.5, 0.5], ["H", "4i", 0.2004, 0, 0.3089], ["H", "4i", 0.4059, 0, 0.0871]], "relaxed_in": "r²SCAN+rVV10", "starting_structure": "a calculated one from the Alexandria database"}, "values": {"r²SCAN_gap_without_the_coupling_eV": 3.07, "r²SCAN_gap_with_the_coupling_eV": 3.07, "valence_top_at": "zone-boundary point k = (1, 0, −0.5)", "conduction_bottom_at": "zone-boundary point k = (0, 0, 0.5)", "valence_spin_splitting_meV": 0, "valence_spin_splitting_coefficient_α_eV_Å": 0, "conduction_spin_splitting_meV": 0, "conduction_spin_splitting_coefficient_α_eV_Å": 0}, "ground_state": {"method": "r²SCAN+rVV10", "program": "dft", "energy_above_hull_meV_per_atom": 27, "magnetic_order": "none"}, "notes_on_the_results": {"notes": ["Without the coupling, neither edge is a threefold level that lies clear of the other bands, so no split-off energy is given."]}, "run_times": {"this_property": ["r²SCAN single point, 2 runs (10 atoms): 8 s (40 k-points) and 16 s (144 k-points) on 4 vCPUs (Intel Xeon).", "r²SCAN single point with band energies (10 atoms, 40 k-points, bands at 88 k-points): 9 s on 16 vCPUs (Intel Xeon).", "r²SCAN single point with band energies, 2 runs (10 atoms, 40 k-points): 9 s (bands at 11 k-points) and 12 s (bands at 34 k-points) on 4 vCPUs (Intel Xeon).", "r²SCAN+SOC single point with band energies (10 atoms, 40 k-points, with a search for the band edges over many further k-points): 16 s on 16 vCPUs (Intel Xeon).", "Together these used 9.7 vCPU-minutes."]}}